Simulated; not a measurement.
{"material": "amorphous Al₀.₇Y₀.₃O₁.₅ on monolayer MoTe₂", "family": "amorphous insulators on monolayer channels", "design": {"channel": "MoTe2", "host": "Al", "guest": "Y", "share": 0.3, "nitrogen": 0}, "what": "one periodic stack of amorphous Al₀.₇Y₀.₃O₁.₅ and monolayer MoTe₂, with two interfaces", "formula": "Al45Mo12Y19H8O100Te24", "method": "A stack is periodic, with one perfect trigonal prismatic sheet of 12 formula units between the two faces of a film of the insulator. The film was melted and quenched alone by the learned potential PET-MAD, with every mass set to 25 u, and four hydrogens on each face, which extra anions balance (two H₂O in an oxide). Restraints kept it within 21 Å, the anions apart, and each hydrogen on an anion near its face. That potential, with D3's dispersion, laid the sheet on the film and set the stack's height. Then r²SCAN+rVV10 relaxed its atoms for up to about eight steps at Γ, and r²SCAN at one other k-point lined up the sheet and the film's middle by the potentials at their atoms. The insulator's edges are medians over 6 cells of the glass alone, which PET-MAD quenched and r²SCAN relaxed. They are from PBE0 with 1/ε∞ of exact exchange, in one snapshot of PET-MAD's zero-point and 300 K vibrations. The sheet is cut from the 2H crystal, as r²SCAN+rVV10 relaxes that. Its edges are the free sheet's in HSE06, each moved as spin–orbit coupling moves r²SCAN's. The code is our DFT code, but for the crystal, the spin–orbit shifts and the glass's ε∞, which are VASP's.", "check_against_measurements": {"summary": "This method failed its check, against 20 barriers for holes by photoemission on MoS₂ and WS₂ of one or more layers. A change of insulator was 1.31 eV off (root mean square), where 0.5 was allowed and predicting no change gives 1.28. The values were 1.0 eV off, and the worst, one each of TiO₂ and ZnO, 2.5 eV. Three changes of channel on silica were 0.95 eV off, against 0.57. Six conduction edges by internal photoemission were from 0.4 eV too low to 1.4 eV too high. These figures are from before hydrogen was tethered to the anions in the melt. The channel's gap, which the barrier for electrons subtracts, is unchecked, as are the density, the permittivity and the bonds.", "properties": {}}, "caveats": ["The barriers rest on the dipoles of the film's faces, which the potential and the assumed amount of hydrogen set, and the standard errors leave that out. The potential feels no long-range field, and nothing keeps a film unpolarised. So a stack's barriers are for the film's middle, between faces whose own can differ by 2 eV. An insulator that is grown on a sheet may meet it quite differently, and its screening of the sheet's gap isn't included.", "A stack has a gap if r²SCAN gives it over 0.3 eV at its one k-point. The others are averaged in, and the mean is unsound if they are the majority.", "By our own rule, a cell is partly crystallised if its cations' strongest Bragg peak is over half a perfect crystal's. Glassy ones have 0.15 to 0.4 of it, and some lie between.", "The hybrid's gaps of these glasses can miss those of real films by about 2 eV either way. Silica's is 9.9 eV against a measured 8.9 (Afanas'ev and Stesmans, 2000).", "The quick quench leaves defects in some films, such as molecules of water, or silicon with under four anions."], "this_stack": {"electron_barrier_ev": 2.648, "hole_barrier_ev": 2.559, "r2scan_gap_at_one_k_point_ev": 1.514}, "mean_of_all_stacks": {"electron_barrier_ev": 2.07, "hole_barrier_ev": 3.133, "percent_with_a_gap": 100.0}, "partly_crystallised": false, "strongest_bragg_peak_of_the_cations": 0.17, "closest_pair_across_without_hydrogen": {"atoms": "Te–O", "angstrom": 3.13}, "hydrogens_on_no_anion": 0, "oxygens_with_two_or_more_hydrogens": 0, "quench_ps": 14.7, "structure_from_learned_potential": {"lattice_angstrom": [[12.271, 0.0, 0.0], [-6.135, 10.627, 0.0], [0.0, 0.0, 26.405]], "sites_fractional": [["Mo", 0.1711, 0.6796, 0.0692], ["Te", 0.8358, 0.3462, 0.001], ["Te", 0.8371, 0.3458, 0.1371], ["Mo", 0.3343, 0.0122, 0.07], ["Te", 0.0031, 0.6801, 0.0025], ["Te", 0.0023, 0.6787, 0.1369], ["Mo", 0.169, 0.1792, 0.0701], ["Te", 0.8355, 0.8465, 0.0028], ["Te", 0.8356, 0.8465, 0.1381], ["Mo", 0.3364, 0.5139, 0.0686], ["Te", 0.003, 0.1787, 0.0012], ["Te", 0.0028, 0.1814, 0.1376], ["Mo", 0.5048, 0.8468, 0.0692], ["Te", 0.1699, 0.5137, 0.9999], ["Te", 0.1693, 0.5109, 0.1363], ["Mo", 0.5023, 0.3483, 0.0701], ["Te", 0.1687, 0.0128, 0.0018], ["Te", 0.1688, 0.0125, 0.1389], ["Mo", 0.6689, 0.6793, 0.0699], ["Te", 0.3349, 0.3454, 0.0014], ["Te", 0.3355, 0.348, 0.1376], ["Mo", 0.8364, 0.0141, 0.0703], ["Te", 0.5039, 0.6802, 0.0008], ["Te", 0.5022, 0.6795, 0.1376], ["Mo", 0.6702, 0.1792, 0.0697], ["Te", 0.3371, 0.8466, 0.0009], ["Te", 0.3401, 0.8484, 0.1365], ["Mo", 0.8351, 0.5117, 0.0697], ["Te", 0.5002, 0.18, 0.0034], ["Te", 0.503, 0.1803, 0.1375], ["Mo", 0.0033, 0.8474, 0.0702], ["Te", 0.6689, 0.513, 0.0015], ["Te", 0.6695, 0.5132, 0.1379], ["Mo", 0.0032, 0.3466, 0.0685], ["Te", 0.6704, 0.0122, 0.0017], ["Te", 0.6697, 0.0129, 0.138], ["O", 0.4266, 0.9901, 0.6438], ["Al", 0.1802, 0.3628, 0.3851], ["O", 0.6611, 0.8419, 0.7877], ["Al", 0.7339, 0.7588, 0.7563], ["O", 0.993, 0.6389, 0.8727], ["O", 0.7276, 0.1042, 0.8239], ["O", 0.0392, 0.2592, 0.3457], ["O", 0.2005, 0.3375, 0.5218], ["Y", 0.8366, 0.4774, 0.4362], ["Al", 0.0868, 0.3838, 0.506], ["O", 0.0056, 0.0199, 0.6215], ["O", 0.3654, 0.0873, 0.4037], ["O", 0.9786, 0.9272, 0.8841], ["O", 0.9984, 0.4047, 0.8756], ["Al", 0.3353, 0.558, 0.6915], ["O", 0.4608, 0.3764, 0.4658], ["Al", 0.3157, 0.251, 0.3175], ["Al", 0.5098, 0.215, 0.3824], ["O", 0.0908, 0.2055, 0.8739], ["Al", 0.0337, 0.7226, 0.3614], ["O", 0.1608, 0.5311, 0.5441], ["Al", 0.5838, 0.0527, 0.8577], ["O", 0.834, 0.3711, 0.771], ["Y", 0.8239, 0.0038, 0.4459], ["Al", 0.3495, 0.1412, 0.5445], ["O", 0.9845, 0.0044, 0.2873], ["O", 0.4967, 0.8585, 0.2755], ["Al", 0.1104, 0.6174, 0.2965], ["Al", 0.4815, 0.0633, 0.7619], ["Al", 0.5519, 0.6115, 0.6044], ["O", 0.3599, 0.7528, 0.6036], ["O", 0.1783, 0.1162, 0.3405], ["O", 0.4875, 0.1751, 0.5123], ["O", 0.9864, 0.3735, 0.6894], ["Al", 0.6146, 0.6955, 0.4849], ["Al", 0.2936, 0.3649, 0.5785], ["Al", 0.434, 0.7322, 0.4515], ["O", 0.6007, 0.1661, 0.7165], ["O", 0.4991, 0.9596, 0.5512], ["O", 0.0172, 0.3093, 0.7886], ["Al", 0.9083, 0.151, 0.556], ["O", 0.5028, 0.6462, 0.3387], ["Al", 0.0436, 0.0651, 0.8449], ["O", 0.2796, 0.0073, 0.584], ["O", 0.2807, 0.1377, 0.6713], ["Y", 0.7744, 0.5781, 0.5555], ["Y", 0.043, 0.7299, 0.6165], ["O", 0.6624, 0.1658, 0.9062], ["Al", 0.2307, 0.082, 0.7541], ["O", 0.3099, 0.4696, 0.7453], ["O", 0.9408, 0.2114, 0.6196], ["O", 0.6233, 0.6316, 0.5413], ["O", 0.7889, 0.6033, 0.4745], ["O", 0.2757, 0.7096, 0.3177], ["Al", 0.9758, 0.1736, 0.753], ["Al", 0.7145, 0.1431, 0.3883], ["Y", 0.8157, 0.0033, 0.6531], ["O", 0.0894, 0.3985, 0.4386], ["O", 0.9225, 0.5419, 0.5927], ["O", 0.156, 0.8805, 0.3698], ["O", 0.892, 0.6739, 0.3906], ["O", 0.4617, 0.5485, 0.6649], ["Y", 0.1625, 0.0356, 0.4207], ["Y", 0.482, 0.3036, 0.83], ["O", 0.59, 0.3581, 0.764], ["O", 0.5685, 0.1144, 0.3626], ["O", 0.563, 0.8119, 0.4966], ["O", 0.1959, 0.779, 0.5532], ["Y", 0.6334, 0.8514, 0.3209], ["O", 0.8326, 0.3021, 0.3718], ["Al", 0.0834, 0.3204, 0.6571], ["O", 0.7465, 0.0254, 0.5624], ["O", 0.8215, 0.0924, 0.7278], ["O", 0.048, 0.7248, 0.2946], ["O", 0.8878, 0.7891, 0.7782], ["O", 0.3843, 0.5325, 0.5761], ["Al", 0.4879, 0.8104, 0.6503], ["Al", 0.5879, 0.0886, 0.657], ["O", 0.078, 0.2063, 0.7038], ["O", 0.7607, 0.4373, 0.6821], ["O", 0.0862, 0.9928, 0.7161], ["O", 0.2566, 0.5358, 0.3835], ["O", 0.6289, 0.3271, 0.4221], ["Al", 0.9591, 0.343, 0.3332], ["Al", 0.5061, 0.8246, 0.809], ["Al", 0.7671, 0.0113, 0.7865], ["Y", 0.4547, 0.4685, 0.3886], ["O", 0.1902, 0.2793, 0.626], ["O", 0.7588, 0.8412, 0.268], ["O", 0.2732, 0.6853, 0.4634], ["O", 0.5088, 0.1252, 0.824], ["O", 0.3754, 0.2931, 0.5578], ["O", 0.713, 0.3797, 0.5154], ["O", 0.521, 0.8957, 0.8674], ["O", 0.5848, 0.7795, 0.6066], ["Al", 0.595, 0.8886, 0.556], ["O", 0.2987, 0.1674, 0.2598], ["Y", 0.8083, 0.3121, 0.8508], ["O", 0.9808, 0.0374, 0.3996], ["O", 0.0245, 0.4553, 0.2883], ["O", 0.3198, 0.9392, 0.2834], ["O", 0.7479, 0.0244, 0.367], ["Al", 0.3476, 0.8952, 0.5821], ["O", 0.0336, 0.5734, 0.469], ["Al", 0.9462, 0.8493, 0.7146], ["Y", 0.6579, 0.1614, 0.5273], ["O", 0.479, 0.615, 0.4463], ["O", 0.7199, 0.1183, 0.4546], ["Al", 0.3526, 0.5213, 0.8087], ["O", 0.4651, 0.3062, 0.3453], ["O", 0.6676, 0.6057, 0.7319], ["Al", 0.0845, 0.3337, 0.8526], ["O", 0.3373, 0.237, 0.7715], ["O", 0.1461, 0.0241, 0.814], ["O", 0.9334, 0.7738, 0.5676], ["Al", 0.9926, 0.4214, 0.7518], ["Y", 0.2665, 0.783, 0.7403], ["O", 0.2065, 0.4974, 0.6474], ["Al", 0.1435, 0.5622, 0.4218], ["O", 0.2304, 0.4682, 0.8522], ["Al", 0.2976, 0.2904, 0.486], ["O", 0.3756, 0.6764, 0.8094], ["Y", 0.8633, 0.3659, 0.6262], ["O", 0.1936, 0.7929, 0.8138], ["O", 0.2457, 0.2932, 0.4238], ["O", 0.1949, 0.8365, 0.6708], ["Al", 0.8714, 0.7498, 0.4443], ["O", 0.6794, 0.3886, 0.8715], ["O", 0.9546, 0.0723, 0.5136], ["O", 0.2035, 0.6865, 0.234], ["Al", 0.1319, 0.1246, 0.6616], ["O", 0.9281, 0.0525, 0.8003], ["O", 0.6709, 0.5737, 0.6267], ["O", 0.0675, 0.5975, 0.3711], ["O", 0.9147, 0.7112, 0.6817], ["Y", 0.0362, 0.8154, 0.8314], ["Al", 0.6996, 0.3335, 0.7336], ["Al", 0.3729, 0.6644, 0.3496], ["O", 0.6158, 0.9619, 0.6624], ["Y", 0.1611, 0.6114, 0.8466], ["O", 0.4495, 0.8043, 0.3914], ["O", 0.6813, 0.2008, 0.6121], ["Al", 0.7555, 0.5831, 0.6817], ["Al", 0.2789, 0.587, 0.5914], ["Y", 0.3762, 0.937, 0.3642], ["Al", 0.5669, 0.3271, 0.4832], ["O", 0.013, 0.8771, 0.4657], ["Al", 0.0247, 0.1044, 0.3405], ["O", 0.4747, 0.9177, 0.7661], ["Al", 0.1568, 0.6574, 0.5116], ["Al", 0.3433, 0.8155, 0.2637], ["O", 0.2939, 0.3766, 0.3338], ["Y", 0.1495, 0.9511, 0.2885], ["O", 0.3275, 0.0107, 0.7377], ["Y", 0.0413, 0.9658, 0.543], ["O", 0.3914, 0.7191, 0.6997], ["O", 0.111, 0.5726, 0.7666], ["O", 0.752, 0.7943, 0.4484], ["O", 0.9315, 0.2926, 0.5294], ["O", 0.2302, 0.1187, 0.4985], ["Al", 0.2954, 0.0034, 0.6646], ["O", 0.4676, 0.4763, 0.8154], ["Y", 0.4671, 0.427, 0.7301], ["O", 0.8085, 0.8601, 0.7031], ["H", 0.895, 0.9423, 0.2767], ["H", 0.7506, 0.7699, 0.2498], ["H", 0.3703, 0.1842, 0.2394], ["H", 0.1571, 0.6928, 0.2058], ["H", 0.9509, 0.6007, 0.9039], ["H", 0.7171, 0.4787, 0.8691], ["H", 0.9188, 0.9088, 0.9109], ["H", 0.6179, 0.1978, 0.9255]]}, "structure_after_r2scan": {"lattice_angstrom": [[12.271, 0.0, 0.0], [-6.135, 10.627, 0.0], [0.0, 0.0, 26.405]], "sites_fractional": [["Mo", 0.1692, 0.6802, 0.0728], ["Te", 0.8342, 0.3485, 0.0051], ["Te", 0.8351, 0.3471, 0.1408], ["Mo", 0.3323, 0.0163, 0.0728], ["Te", 0.0007, 0.6811, 0.0061], ["Te", 0.0009, 0.6817, 0.14], ["Mo", 0.1677, 0.1806, 0.0732], ["Te", 0.8336, 0.8489, 0.0062], ["Te", 0.8353, 0.849, 0.1409], ["Mo", 0.3345, 0.5163, 0.0719], ["Te", 0.0016, 0.1814, 0.0044], ["Te", 0.0024, 0.1837, 0.1414], ["Mo", 0.507, 0.8505, 0.0726], ["Te", 0.1684, 0.5159, 0.0032], ["Te", 0.1682, 0.5127, 0.1404], ["Mo", 0.5018, 0.3515, 0.0733], ["Te", 0.1674, 0.0157, 0.0039], ["Te", 0.1667, 0.0139, 0.1419], ["Mo", 0.667, 0.6801, 0.0733], ["Te", 0.334, 0.3481, 0.0045], ["Te", 0.334, 0.3503, 0.1409], ["Mo", 0.8348, 0.0172, 0.0736], ["Te", 0.503, 0.6826, 0.004], ["Te", 0.501, 0.6816, 0.1413], ["Mo", 0.6679, 0.1794, 0.0729], ["Te", 0.3368, 0.8495, 0.005], ["Te", 0.3399, 0.8522, 0.1385], ["Mo", 0.8318, 0.5137, 0.0735], ["Te", 0.4998, 0.1834, 0.0064], ["Te", 0.5012, 0.1827, 0.1407], ["Mo", 0.0031, 0.8505, 0.0727], ["Te", 0.6678, 0.5157, 0.0046], ["Te", 0.6673, 0.5154, 0.1423], ["Mo", 0.003, 0.3493, 0.072], ["Te", 0.6706, 0.0154, 0.0041], ["Te", 0.6694, 0.0156, 0.1424], ["O", 0.4269, 0.9865, 0.6443], ["Al", 0.1799, 0.3607, 0.3844], ["O", 0.661, 0.8423, 0.7875], ["Al", 0.7342, 0.7599, 0.7559], ["O", 0.0023, 0.6451, 0.8749], ["O", 0.7287, 0.1045, 0.8246], ["O", 0.04, 0.2582, 0.3443], ["O", 0.2006, 0.3373, 0.521], ["Y", 0.8352, 0.4756, 0.4366], ["Al", 0.0864, 0.3826, 0.5049], ["O", 0.0064, 0.0186, 0.6208], ["O", 0.3656, 0.0892, 0.4024], ["O", 0.9759, 0.9251, 0.8843], ["O", 0.996, 0.4049, 0.8738], ["Al", 0.3358, 0.5562, 0.6907], ["O", 0.461, 0.3751, 0.4643], ["Al", 0.3169, 0.2501, 0.3162], ["Al", 0.5107, 0.2146, 0.3807], ["O", 0.0841, 0.2033, 0.8742], ["Al", 0.0356, 0.7244, 0.3611], ["O", 0.159, 0.5296, 0.5433], ["Al", 0.5844, 0.0532, 0.8583], ["O", 0.8338, 0.3708, 0.7704], ["Y", 0.8238, 0.0024, 0.4436], ["Al", 0.3501, 0.1405, 0.544], ["O", 0.9868, 0.0039, 0.2847], ["O", 0.5003, 0.8553, 0.2701], ["Al", 0.1138, 0.6194, 0.2969], ["Al", 0.4818, 0.0636, 0.7617], ["Al", 0.551, 0.6112, 0.6037], ["O", 0.3573, 0.7516, 0.6034], ["O", 0.1791, 0.1161, 0.3391], ["O", 0.488, 0.1745, 0.5115], ["O", 0.9852, 0.3728, 0.688], ["Al", 0.6149, 0.694, 0.4838], ["Al", 0.2941, 0.3655, 0.5779], ["Al", 0.4346, 0.7314, 0.4512], ["O", 0.6008, 0.1667, 0.7162], ["O", 0.499, 0.958, 0.5505], ["O", 0.0191, 0.3098, 0.7872], ["Al", 0.9075, 0.1503, 0.5544], ["O", 0.5023, 0.6446, 0.3374], ["Al", 0.0405, 0.0632, 0.8453], ["O", 0.2828, 0.007, 0.5836], ["O", 0.2823, 0.138, 0.6693], ["Y", 0.7741, 0.5778, 0.5549], ["Y", 0.0427, 0.7307, 0.6157], ["O", 0.66, 0.1661, 0.9073], ["Al", 0.2306, 0.0806, 0.7552], ["O", 0.31, 0.4694, 0.745], ["O", 0.9413, 0.2122, 0.6178], ["O", 0.6229, 0.6311, 0.5405], ["O", 0.7885, 0.6031, 0.4737], ["O", 0.2808, 0.7116, 0.317], ["Al", 0.9758, 0.1729, 0.7525], ["Al", 0.7134, 0.1403, 0.3866], ["Y", 0.818, 0.0064, 0.653], ["O", 0.0896, 0.3973, 0.4375], ["O", 0.9223, 0.5424, 0.5919], ["O", 0.1578, 0.8819, 0.3698], ["O", 0.8937, 0.6744, 0.3901], ["O", 0.4595, 0.5427, 0.6635], ["Y", 0.1626, 0.0374, 0.4198], ["Y", 0.483, 0.3055, 0.8305], ["O", 0.5917, 0.36, 0.7643], ["O", 0.5673, 0.112, 0.3613], ["O", 0.5637, 0.8111, 0.4958], ["O", 0.1958, 0.7794, 0.5517], ["Y", 0.633, 0.8483, 0.3183], ["O", 0.8317, 0.2988, 0.3698], ["Al", 0.0829, 0.3197, 0.6557], ["O", 0.746, 0.0255, 0.5615], ["O", 0.8212, 0.0941, 0.7276], ["O", 0.0507, 0.7268, 0.2944], ["O", 0.8884, 0.7896, 0.7777], ["O", 0.3837, 0.5332, 0.5748], ["Al", 0.4873, 0.8121, 0.6497], ["Al", 0.5884, 0.0884, 0.6566], ["O", 0.0754, 0.2041, 0.7023], ["O", 0.7593, 0.4374, 0.6813], ["O", 0.088, 0.9938, 0.7162], ["O", 0.2562, 0.5339, 0.3824], ["O", 0.6295, 0.3252, 0.4207], ["Al", 0.9593, 0.3412, 0.3319], ["Al", 0.5054, 0.8245, 0.8087], ["Al", 0.7667, 0.0118, 0.7862], ["Y", 0.4538, 0.467, 0.3872], ["O", 0.19, 0.2785, 0.6251], ["O", 0.7622, 0.8289, 0.2707], ["O", 0.2733, 0.684, 0.4627], ["O", 0.5115, 0.1271, 0.8237], ["O", 0.3747, 0.2928, 0.5562], ["O", 0.714, 0.379, 0.5136], ["O", 0.521, 0.896, 0.8669], ["O", 0.5823, 0.7785, 0.6058], ["Al", 0.5955, 0.8878, 0.5552], ["O", 0.3022, 0.1661, 0.2588], ["Y", 0.8056, 0.3111, 0.8502], ["O", 0.9801, 0.0353, 0.3971], ["O", 0.0268, 0.4569, 0.2883], ["O", 0.323, 0.9395, 0.2836], ["O", 0.7459, 0.0213, 0.3649], ["Al", 0.3473, 0.8938, 0.5814], ["O", 0.0335, 0.5719, 0.4678], ["Al", 0.9472, 0.8509, 0.7142], ["Y", 0.6584, 0.1598, 0.5262], ["O", 0.4793, 0.6144, 0.445], ["O", 0.7197, 0.116, 0.453], ["Al", 0.3524, 0.521, 0.8085], ["O", 0.4665, 0.3065, 0.3438], ["O", 0.6678, 0.6071, 0.7311], ["Al", 0.0827, 0.3334, 0.8519], ["O", 0.3379, 0.2359, 0.7716], ["O", 0.1455, 0.0239, 0.815], ["O", 0.9335, 0.7729, 0.5658], ["Al", 0.9919, 0.4202, 0.7507], ["Y", 0.2665, 0.7824, 0.7389], ["O", 0.2066, 0.4961, 0.6465], ["Al", 0.1441, 0.5613, 0.4208], ["O", 0.2292, 0.4673, 0.8515], ["Al", 0.2984, 0.2899, 0.4856], ["O", 0.375, 0.6762, 0.8086], ["Y", 0.8621, 0.3661, 0.6252], ["O", 0.1932, 0.793, 0.8118], ["O", 0.2434, 0.2895, 0.4234], ["O", 0.1942, 0.8369, 0.6701], ["Al", 0.8721, 0.7497, 0.4435], ["O", 0.6793, 0.3895, 0.8725], ["O", 0.9528, 0.0707, 0.5121], ["O", 0.2043, 0.6887, 0.2341], ["Al", 0.1333, 0.1243, 0.6608], ["O", 0.9276, 0.0517, 0.7995], ["O", 0.6721, 0.5757, 0.626], ["O", 0.0746, 0.6033, 0.3702], ["O", 0.9145, 0.7126, 0.6808], ["Y", 0.0368, 0.8152, 0.8314], ["Al", 0.6994, 0.3343, 0.7331], ["Al", 0.3737, 0.6632, 0.3496], ["O", 0.6179, 0.9626, 0.6615], ["Y", 0.1608, 0.6111, 0.8441], ["O", 0.4499, 0.8031, 0.391], ["O", 0.6807, 0.1999, 0.6112], ["Al", 0.7556, 0.5843, 0.6812], ["Al", 0.2778, 0.5866, 0.5904], ["Y", 0.3747, 0.9359, 0.3648], ["Al", 0.5666, 0.3252, 0.4817], ["O", 0.0134, 0.8777, 0.4647], ["Al", 0.0253, 0.1032, 0.3382], ["O", 0.4747, 0.9177, 0.7655], ["Al", 0.1558, 0.6562, 0.5107], ["Al", 0.3466, 0.8164, 0.263], ["O", 0.2938, 0.3745, 0.3331], ["Y", 0.1521, 0.9507, 0.2882], ["O", 0.328, 0.0114, 0.7374], ["Y", 0.0406, 0.9657, 0.5418], ["O", 0.3927, 0.7176, 0.6988], ["O", 0.1104, 0.5721, 0.7645], ["O", 0.7526, 0.7939, 0.4475], ["O", 0.9302, 0.2911, 0.5275], ["O", 0.2306, 0.1174, 0.4981], ["Al", 0.2967, 0.0037, 0.6639], ["O", 0.4674, 0.4762, 0.8153], ["Y", 0.4674, 0.4261, 0.7302], ["O", 0.8095, 0.862, 0.7029], ["H", 0.8978, 0.9365, 0.2758], ["H", 0.7563, 0.7552, 0.2554], ["H", 0.3762, 0.1809, 0.2405], ["H", 0.1557, 0.7, 0.2081], ["H", 0.9543, 0.5982, 0.9038], ["H", 0.7172, 0.4799, 0.8727], ["H", 0.911, 0.9036, 0.9092], ["H", 0.6162, 0.2039, 0.9232]]}, "definitions": "The barrier for holes is the channel's valence edge less the insulator's, and that for electrons is the insulator's conduction edge less the channel's. By our own rule, the glass's valence edge passes over one filled level for every 20 anions, which in oxides usually puts it 0.2 to 0.7 eV under the highest, and with nitrogen can put it further. Its conduction edge passes over up to as many empty levels that are spread over fewer than ten atoms.", "run_times": ["r²SCAN and HSE06 on the channel in our DFT code, 2 runs (3 to 12 atoms): 17 to 235 s each on 16 vCPUs (AMD EPYC, Intel Xeon).", "melt, quench and vibrations of the glass with PET-MAD, 6 runs (115 atoms): 1,015 to 2,264 s each on 4 vCPUs (AMD EPYC, Intel Xeon).", "r²SCAN relaxation of the glass in our DFT code, 6 runs (115 atoms): 102 to 998 s each on 16 vCPUs (AMD EPYC, Intel Xeon).", "levels of the glass in our DFT code, once with HSE06 and twice with dielectric-dependent PBE0, 6 runs (115 atoms): 194 to 282 s each on 16 vCPUs (AMD EPYC, Intel Xeon).", "melt and quench of the film with PET-MAD, 16 runs (172 atoms): 1,478 to 4,420 s each on 4 vCPUs (AMD EPYC, Intel Xeon).", "relaxation of the sheet on the film with PET-MAD and D3, 16 runs (208 atoms): 349 to 1,325 s each on 4 vCPUs (AMD EPYC, Intel Xeon).", "r²SCAN+rVV10 relaxation of the stack in our DFT code, 16 runs (208 atoms): 93 to 242 s each on 16 vCPUs (AMD EPYC, Intel Xeon)."]}